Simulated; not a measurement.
{"formula": "InBr3", "space_group": "C2/m", "property": "Seebeck coefficient against doping and temperature", "of": {"carriers": "electrons"}, "method": {"name": "Boltzmann equation at a constant relaxation time, on HSE06's bands with spin–orbit coupling, as our own script fitted them to its levels and r²SCAN's", "program": "The DFT code and BoltzTraP2 26.3.1", "known_error": "In our only tests with gaps over 1 eV in r²SCAN, on three oxides and TiCoSb, whose gaps reach 2.2 eV, it fell short of all 14 measured coefficients, typically by a third."}, "notes": ["BoltzTraP2 interpolated the bands from 234 k-points that symmetry leaves distinct, and misses further points near the edges by about 3 meV.", "Each mass is that of one parabolic band with as many electrons and the same conductivity or Seebeck coefficient.", "The values without an axis are for grains of all orientations side by side. In so low a symmetry the axes are the conductivity's principal ones, which are found anew at each doping and temperature.", "While one sign of carrier conducts, the coefficient depends on how the relaxation time changes with energy, and not on its length. The second set of values has scattering in proportion to the density of states, which in doped crystals missed measurements by more, nearly always falling short, and sometimes had the wrong sign.", "Doping only moves the Fermi level in the static crystal's bands, which is crude at 10²¹ per cm³. Phonon drag and polarons are left out, and whether the crystal can be so doped or so heated isn't calculated.", "The remaining notes are on the crystal's structure and ground state.", "The gap of a halide in r²SCAN+rVV10 is typically 25 to 35% too narrow, by our tests."], "values": {"net_doping_per_cm3": [1e+18, 1e+19, 1e+20, 1e+21], "seebeck_coefficient_microvolt_per_K": {"300 K": [-372, -189, -100, -49], "600 K": [-529, -338, -192, -86], "900 K": [-635, -439, -260, -114]}, "seebeck_coefficient_with_scattering_by_density_of_states_microvolt_per_K": {"300 K": [-311, -129, 15, -6], "600 K": [-413, -220, -51, 5], "900 K": [-496, -299, -115, -2]}, "seebeck_coefficient_by_axis_microvolt_per_K": {"best conducting": {"300 K": [-374, -191, -107, -60], "600 K": [-542, -353, -209, -105], "900 K": [-657, -461, -282, -133]}, "second": {"300 K": [-372, -190, -106, -44], "600 K": [-533, -342, -194, -73], "900 K": [-632, -436, -255, -99]}, "third": {"300 K": [-369, -185, -85, -34], "600 K": [-506, -315, -163, -61], "900 K": [-603, -408, -228, -92]}}, "conductivity_over_relaxation_time_1e18_per_ohm_m_s": {"300 K": [0.07, 0.68, 5.2, 28], "600 K": [0.052, 0.5, 4.2, 25], "900 K": [0.036, 0.35, 3.2, 22]}, "conductivity_over_relaxation_time_by_axis_1e18_per_ohm_m_s": {"best conducting": {"300 K": [0.077, 0.75, 5.9, 38], "600 K": [0.06, 0.58, 5.0, 36], "900 K": [0.045, 0.44, 4.1, 32]}, "second": {"300 K": [0.067, 0.65, 5.1, 30], "600 K": [0.051, 0.49, 4.1, 25], "900 K": [0.035, 0.35, 3.1, 20]}, "third": {"300 K": [0.066, 0.64, 4.5, 16], "600 K": [0.045, 0.43, 3.3, 14], "900 K": [0.027, 0.27, 2.3, 12]}}, "fermi_level_above_the_conduction_band_bottom_eV": {"300 K": [-0.04, 0.03, 0.15, 0.31], "600 K": [-0.17, -0.04, 0.1, 0.29], "900 K": [-0.34, -0.16, 0.03, 0.26]}, "conductivity_mass_in_electron_masses": {"300 K": [0.4, 0.42, 0.54, 1.0], "600 K": [0.55, 0.56, 0.68, 1.1], "900 K": [0.79, 0.8, 0.88, 1.3]}, "seebeck_mass_in_electron_masses": {"300 K": [0.39, 0.4, 0.78, 1.7], "600 K": [0.66, 0.69, 0.97, 1.5], "900 K": [1.0, 1.0, 1.1, 1.4]}, "highest_power_factor_over_relaxation_time_1e10_W_per_m_K2_s": {"300 K": 8.6, "600 K": 22, "900 K": 31}, "doping_at_that_power_factor_per_cm3": {"300 K": 4e+20, "600 K": 5e+20, "900 K": 5e+20}, "seebeck_coefficient_at_that_power_factor_microvolt_per_K": {"300 K": -76, "600 K": -122, "900 K": -154}, "with_a_coefficient_of_at_least_100_microvolt_per_K": {"highest_power_factor_over_relaxation_time_1e10_W_per_m_K2_s": {"300 K": 5.2}, "doping_at_that_power_factor_per_cm3": {"300 K": 1e+20}, "seebeck_coefficient_at_that_power_factor_microvolt_per_K": {"300 K": -100}}, "gap_of_these_bands_eV": 3.63}, "structure": {"cell": {"a": 6.729, "b": 11.648, "c": 6.683, "beta": 109.16}, "sites": [["In", "4g", 0, 0.1665, 0], ["Br", "4i", 0.2321, 0, 0.2477], ["Br", "8j", 0.2474, 0.173, 0.7556]], "relaxed_in": "r²SCAN+rVV10", "starting_structure": "a measured one from the Crystallography Open Database"}, "ground_state": {"method": "r²SCAN+rVV10", "program": "dft", "energy_above_hull_meV_per_atom": 0, "magnetic_order": "none"}, "notes_on_the_results": {"notes": ["The bands are r²SCAN's, corrected by a fit to HSE06's own levels at 48 k-points. Near the edges the fit misses a point that is left out of it by about 3 meV, on average.", "The bands have a gap of 3.63 eV, against a gap of 3.01 eV in r²SCAN with spin–orbit coupling.", "Within 0.3 eV of their bottom, the conduction bands have minima at Γ (one valley), at the zone-boundary point k = (0.5, 0.5, −0.5) (2 valleys, 0.17 eV higher) and at the zone-boundary point k = (0, 1, 0) (one valley, 0.28 eV higher). Here k is in the reciprocal axes of the conventional cell. Valleys with a barrier of under 15 meV between them count as one.", "The highest power factor is sought among the dopings of 10¹⁷ to 10²¹ per cm³ that give the coefficient the carriers' own sign, and leave the Fermi level within 0.5 eV of the gap. At 300 K its coefficient is under 100 μV/K in size, so the carriers' own conduction of heat would leave a poor thermoelectric."]}, "run_times": {"this_property": ["r²SCAN single point, 2 runs (8 atoms): 8 s (36 k-points) and 14 s (180 k-points) on 4 vCPUs (AMD EPYC).", "r²SCAN single point with band energies, 2 runs (8 atoms, 36 k-points): 8 s (bands at 10 k-points) and 13 s (bands at 68 k-points) on 4 vCPUs (AMD EPYC).", "r²SCAN+SOC single point with band energies, 6 runs (8 atoms, 36 k-points): from 7 s (bands at 12 k-points) to 36 s (bands at 198 k-points) on 16 vCPUs (AMD EPYC), summing to 84 s.", "Gaussian-process model of a hybrid's correction to the bands, 3 runs: 2 s each on 4 vCPUs (AMD EPYC), summing to 6 s.", "HSE06+SOC single point with band energies, 2 runs (8 atoms, 3×3×3 k-mesh, light settings): 54 s (bands at 17 k-points) and 71 s (bands at 21 k-points) on 16 vCPUs (AMD EPYC).", "BoltzTraP2, band interpolation and Boltzmann transport (8 atoms, 11 bands, 234 irreducible k-points): 8 s on 4 vCPUs (AMD EPYC).", "BoltzTraP2, band interpolation and search for valleys (8 atoms, 11 bands, 234 irreducible k-points): 4 s on 4 vCPUs (AMD EPYC).", "Together these used 60 vCPU-minutes."]}}